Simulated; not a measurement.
{"formula": "C8H5CuN2O2", "space_group": "P2_1/c", "property": "Bader charges", "method": {"name": "r²SCAN+rVV10, with Bader's analysis of the density", "program": "our DFT code", "known_error": "In our tests on over 100 crystals, our DFT code's and VASP's mean charges of an element differed by 0.01 e in the median, and by about 0.3 e at most, in perchlorates, where our DFT code's match a calculation with all the electrons."}, "notes": ["Sites are numbered by element in the order of the structure's list, and are given only where an element's atoms differ by 0.05 e or more.", "A Bader charge is not an oxidation state: in a salt it's usually smaller, and in an alloy it also counts how the atoms share the space.", "Our own script averages the atoms' charges, and gives any maximum of the density on a bond between two like atoms of a non-metal or metalloid to those atoms.", "The remaining notes are on the crystal's structure and ground state.", "r²SCAN binds monovalent Cu in oxides too weakly against divalent Cu and the metal, by about 0.1 eV for each Cu atom in our test against measurement. So it makes Cu₂O unstable against CuO and Cu, though the real one is stable.", "r²SCAN+rVV10 puts Cu's and Ag's filled d levels too high, so such a compound's gap is typically 0.6 to 1.1 eV too narrow, and can close."], "structure": {"cell": {"a": 6.97, "b": 7.736, "c": 12.71, "beta": 101.94}, "sites": [["Cu", "4e", 0.0484, 0.0278, 0.0989], ["C", "4e", 0.1657, 0.0079, 0.3516], ["C", "4e", 0.1713, 0.7104, 0.0306], ["C", "4e", 0.2525, 0.0709, 0.4583], ["C", "4e", 0.2543, 0.5378, 0.0471], ["C", "4e", 0.3291, 0.2381, 0.4731], ["C", "4e", 0.3342, 0.0231, 0.6506], ["C", "4e", 0.4092, 0.2041, 0.0759], ["C", "4e", 0.4136, 0.1869, 0.6645], ["O", "4e", 0.1468, 0.099, 0.2685], ["O", "4e", 0.1654, 0.694, 0.6123], ["N", "4e", 0.1008, 0.7328, 0.4313], ["N", "4e", 0.1044, 0.6571, 0.8465], ["H", "4e", 0.0394, 0.7096, 0.7743], ["H", "4e", 0.3227, 0.1803, 0.9031], ["H", "4e", 0.3301, 0.5598, 0.2187], ["H", "4e", 0.4699, 0.0747, 0.0879], ["H", "4e", 0.4768, 0.232, 0.7448]], "relaxed_in": "r²SCAN+rVV10", "starting_structure": "a measured one from the Crystallography Open Database"}, "values": {"mean_charges_e": {"Cu": 0.69, "C": 0.34, "O": -1.25, "N": -0.86, "H": 0.16}, "charges_of_unlike_sites_e": {"C1": 1.46, "C2": 1.39, "C3": -0.01, "C4": -0.02, "C5": -0.02, "C6": -0.02, "C7": -0.04, "C8": -0.01, "N1": -0.83, "N2": -0.89, "H1": 0.51, "H2": 0.07, "H3": 0.07, "H4": 0.06, "H5": 0.08}, "mean_basin_volumes_Å3": {"Cu": 14.8, "C": 8.7, "O": 15.2, "N": 11.8, "H": 5.8}}, "ground_state": {"method": "r²SCAN+rVV10", "program": "our DFT code", "energy_above_hull_meV_per_atom": 239, "magnetic_order": "none"}, "notes_on_the_results": {"notes": ["The remaining notes are on the crystal's structure and ground state.", "Its volume ends 7% smaller than in the measured structure from which it began. The calculation leaves out thermal and zero-point expansion."]}, "run_times": {"this_property": ["Our DFT code, r²SCAN+rVV10 single point with Bader charges (72 atoms, 75 k-points): 58 s on 16 vCPUs (AMD EPYC)."]}}